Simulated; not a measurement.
{"formula": "Fe3NiSi4", "space_group": "R3", "property": "magnetic moments under pressure", "method": {"name": "r²SCAN, from cells of slightly less and more volume with the shape and atoms relaxed, at 0 K", "program": "dft", "known_error": "In our tests of r²SCAN on three strongly magnetic metals, the net moment's fall with pressure was within 12% of the measured one in two of them, but three times too small in YFe₂, and in 29 crystals whose d ln m/d ln V was 1 or more, another meta-GGA found no magnetic order in half, and typically differed by a factor of two in the rest."}, "notes": ["The remaining notes are on the crystal's structure and ground state.", "r²SCAN can give a metal moments that are too large, or that the real one lacks, and can choose the wrong order."], "values": {"log_moment_slope_with_log_volume": 1.39, "hydrostatic_bulk_modulus_GPa": 225}, "structure": {"cell": {"a": 6.237, "c": 7.702}, "sites": [["Fe", "9b", 0.019, 0.7545, 0], ["Ni", "3a", 0, 0, 0.5214], ["Si", "3a", 0, 0, 0.2181], ["Si", "9b", 0.1009, 0.3952, 0.4371]], "relaxed_in": "r²SCAN", "starting_structure": "a guess, made by putting other elements into another crystal's structure, and relaxing or resizing it with learned potentials"}, "ground_state": {"method": "r²SCAN", "program": "dft", "energy_above_hull_meV_per_atom": 0, "magnetic_order": "ferromagnetic"}, "notes_on_the_results": {"notes": ["With 2% less and more volume (steps of 0.02 in ln V), and the shape and atoms relaxed, in the same magnetic order, the pressure changes by +4.73 and −4.27 GPa, which is a bulk modulus of 225 GPa. Each 1% of volume changes a by 0.34% and c by 0.32%.", "The integral of the spin density's size, which is 0.37 μB per atom, changes by −2.61% when squeezed and by +2.94% when stretched, so d ln m/d ln V is 1.39. The net moment changes by −0.022 and +0.027 μB per formula unit."]}, "run_times": {"this_property": ["r²SCAN relaxation in a fixed cell, 5 runs (8 atoms, 1,024 k-points, spin-polarised): from 20 s (1 step) to 43 s (4 steps) on 16 vCPUs (AMD EPYC), summing to 2.4 min."]}}